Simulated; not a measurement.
{"formula": "Mn5Co6Sb", "space_group": "Immm", "property": "electric field gradients and quadrupole couplings", "method": {"name": "r²SCAN", "program": "dft", "known_error": "In our tests on 74 crystals, none a known magnet or with a U, 83 quadrupole couplings lay typically 10% from the measured ones, but small ones can be far off, and in four salts with nearly degenerate d orbitals Fe's Mössbauer splittings were mostly 1.6 to 3 times too large."}, "notes": ["The gradients are for atoms at rest. Vzz is the tensor's principal value of largest size. A coupling is the size of eQVzz/h, for the isotope's tabulated quadrupole moment Q (Stone, IAEA, INDC(NDS)-0833, 2021). A site's number counts its element's sites in the structure's order.", "Spin–orbit coupling is left out, which can move the gradients at and beside Sb. In our tests it moved some heavy elements' by next to nothing, and Bi's in Bi₂Se₃ by over half.", "The gradients are those of the magnetic state, whose order, uneven filling of the orbitals or slight distortion can give a site a gradient or an asymmetry that the structure's symmetry forbids. Where it makes a site's atoms differ, the largest is given. An NQR line leaves out the hyperfine field of that order, which would split it.", "The remaining notes are on the crystal's structure and ground state.", "r²SCAN puts the magnetic metals Cr, Fe and Co too low in energy beside many of their compounds, so one that has been made can seem unstable, most of all where that element is among its competing phases.", "r²SCAN can give a metal moments that are too large, or that the real one lacks, and can choose the wrong order.", "r²SCAN's large moments on Mn made several metals' volumes over 5% too large in our tests."], "structure": {"cell": {"a": 4.078, "b": 5.793, "c": 12.276}, "sites": [["Mn", "2a", 0, 0, 0], ["Mn", "4i", 0, 0, 0.331], ["Mn", "4j", 0.5, 0, 0.1676], ["Co", "4h", 0, 0.2606, 0.5], ["Co", "8l", 0, 0.245, 0.1696], ["Sb", "2d", 0.5, 0, 0.5]], "relaxed_in": "r²SCAN", "starting_structure": "a guess, made by putting other elements into another crystal's structure, and relaxing or resizing it with learned potentials"}, "values": {"sites": {"Mn1": {"Vzz_1e21_V_per_m2": 3.65, "asymmetry": 0.27, "isotope": "55Mn", "quadrupole_coupling_size_MHz": 29.1, "highest_NQR_line_MHz": 8.62}, "Mn2": {"Vzz_1e21_V_per_m2": -1.8, "asymmetry": 0.13, "isotope": "55Mn", "quadrupole_coupling_size_MHz": 14.3, "highest_NQR_line_MHz": 4.29}, "Mn3": {"Vzz_1e21_V_per_m2": 0.18, "asymmetry": 0.79, "isotope": "55Mn", "quadrupole_coupling_size_MHz": 1.47, "highest_NQR_line_MHz": 0.402}, "Co1": {"Vzz_1e21_V_per_m2": -1.26, "asymmetry": 0.31, "isotope": "59Co", "quadrupole_coupling_size_MHz": 12.8, "highest_NQR_line_MHz": 2.71}, "Co2": {"Vzz_1e21_V_per_m2": 1.16, "asymmetry": 0.06, "isotope": "59Co", "quadrupole_coupling_size_MHz": 11.7, "highest_NQR_line_MHz": 2.51}, "Sb": {"Vzz_1e21_V_per_m2": -1.59, "asymmetry": 0.23, "Vzz_axis": "along a", "isotope": "121Sb", "quadrupole_coupling_size_MHz": 20.9, "highest_NQR_line_MHz": 6.2}}}, "ground_state": {"method": "r²SCAN", "program": "dft", "energy_above_hull_meV_per_atom": 38, "magnetic_order": "ferromagnetic"}, "notes_on_the_results": {"notes": ["By Löwdin's projections, Sb's p orbital along the axis of Vzz holds 1.27 electrons, and the two across it 1.25 each on average. These counts move charge from anions to cations, so they compare only between sites with like neighbours, and to about 0.03 electron. In our tests an imbalance of under 0.2 electron followed the gradient poorly.", "At Mn1, Mn2, Mn3, Co1 and Co2, a coarser mesh of k-points may change the gradient by up to a quarter, or by 0.04 × 10²¹ V/m² where it is small."]}, "run_times": {"this_property": ["r²SCAN single point with electric field gradients, 2 runs (12 atoms, spin-polarised): 36 s (576 k-points) and 89 s (1,296 k-points) on 16 vCPUs (AMD EPYC).", "r²SCAN single point (12 atoms, 576 k-points, spin-polarised): 62 s on 16 vCPUs (AMD EPYC).", "Together these used 50 vCPU-minutes."]}}